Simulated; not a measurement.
{"formula": "Sc3RhGa3Ge2", "space_group": "P-62m", "property": "electric field gradients and quadrupole couplings", "method": {"name": "r²SCAN", "program": "dft", "known_error": "In our tests on 74 crystals, 83 quadrupole couplings of various elements lay typically 10% from the measured ones, and within 25% four times in five, though small ones can be far off."}, "notes": ["The gradients are for atoms at rest. Vzz is the tensor's principal value of largest size. A coupling is the size of eQVzz/h, for the isotope's tabulated quadrupole moment Q (Stone, IAEA, INDC(NDS)-0833, 2021)."], "caution": "Some of these results are doubtful; see the notes after them.", "structure": {"cell": {"a": 6.655, "c": 4.04}, "sites": [["Sc", "3f", 0.4129, 0, 0], ["Rh", "1a", 0, 0, 0], ["Ga", "3g", 0.76, 0, 0.5], ["Ge", "2d", "1/3", "2/3", 0.5]], "relaxed_in": "r²SCAN", "starting_structure": "a calculated one from the Open Quantum Materials Database"}, "values": {"sites": {"Sc": {"Vzz_1e21_V_per_m2": 1.25, "asymmetry": 0.26, "isotope": "45Sc", "quadrupole_coupling_size_MHz": 6.67, "highest_NQR_line_MHz": 1.42}, "Rh": {"Vzz_1e21_V_per_m2": 3.3, "asymmetry": 0.0}, "Ga": {"Vzz_1e21_V_per_m2": -8.9, "asymmetry": 0.34, "Vzz_axis": "along c", "isotope": "69Ga", "quadrupole_coupling_size_MHz": 36.8, "highest_NQR_line_MHz": 18.8}, "Ge": {"Vzz_1e21_V_per_m2": -8.37, "asymmetry": 0.0, "isotope": "73Ge", "quadrupole_coupling_size_MHz": 39.7, "highest_NQR_line_MHz": 6.61}}}, "ground_state": {"method": "r²SCAN", "program": "dft", "energy_above_hull_meV_per_atom": 0, "magnetic_order": "none"}, "notes_on_the_results": {"notes": ["By Löwdin's projections, Ga's p orbital along the axis of Vzz holds 0.98 electrons, and the two across it 0.70 each on average. These counts move charge from anions to cations, so they compare only between sites with like neighbours, and to about 0.03 electron. In our tests such counts followed large changes of a gradient, but not always those of about 10%.", "At Sc, Rh and Ge, a coarser mesh of k-points may change the gradient by up to a quarter, or by 0.04 × 10²¹ V/m² where it is small."]}, "run_times": {"this_property": ["r²SCAN single point with electric field gradients (9 atoms, 2,940 k-points): 24 s on 16 vCPUs (AMD EPYC).", "r²SCAN single point with electric field gradients (9 atoms, 1,600 k-points): 42 s on 4 vCPUs (AMD EPYC).", "r²SCAN single point (9 atoms, 768 k-points): 32 s on 4 vCPUs (AMD EPYC).", "Together these used 11 vCPU-minutes."]}}